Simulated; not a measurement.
{"formula": "Ti2MnCoIr2Al2", "space_group": "P-4m2", "property": "relaxed structure and formation energy", "method": {"name": "r²SCAN", "program": "dft", "known_error": "On magnetic metals in our tests, it missed measured formation enthalpies by 0.08 eV per atom and volumes by 2% on average. Its competing phases and elements may have used any of our builds. Put on one zero, their energies agreed within 0.13 meV per atom in nine of ten, but about one magnetic run in fifty ended in another state."}, "notes": ["A learned potential took the relaxation's first steps, and DFT finished it. No distortion of lower symmetry was looked for, except any that an order of spins or orbitals brings, so the crystal may be unstable against one.", "The values with spin–orbit coupling rest on a further run, with no atom moved and the spins started along c. All the others leave it out.", "The hull is built from a list of measured and predicted phases of these elements, in the same method. Most of those were relaxed by a learned potential and then loosely by DFT, which in a few left the potential's cell as it was.", "In our tests the cohesive energies of 22 transition metals missed by 0.4 eV per atom on average, and a compound carries its elements' errors in proportion.", "The states at the Fermi level are averaged over about 0.1 eV.", "A label such as Ir1 counts that element's sites, in the structure's order.", "Our list of phases has no other structure of this formula, so none was compared.", "r²SCAN puts the magnetic metals Cr, Fe and Co too low in energy beside many of their compounds, so one that has been made can seem unstable, most of all where that element is among its competing phases. In our tests, the formation energies of CoSb, Co₂P, Zr₂Co, HfCo₂, FeGe, FeSi and Cr₃Si lay about 0.1 to 0.2 eV per atom above measured ones, but those of Pt's alloys with Cr or Fe (CrPt₃, FePt, FePt₃ and Fe₃Pt) lay about as far below.", "r²SCAN can give a metal moments that are too large, or that the real one lacks, and can choose the wrong order."], "structure": {"cell": {"a": 4.26, "c": 6.132}, "sites": [["Ti", "2g", 0, 0.5, 0.2571], ["Mn", "1a", 0, 0, 0], ["Co", "1c", 0.5, 0.5, 0.5], ["Ir", "1b", 0.5, 0.5, 0], ["Ir", "1d", 0, 0, 0.5], ["Al", "2g", 0, 0.5, 0.7417]], "relaxed_in": "r²SCAN", "before_relaxation": {"source": "a calculated one from the Open Quantum Materials Database", "space_group": "P-4m2", "cell": {"a": 4.231, "c": 6.009}, "sites": [["Ti", "2g", 0, 0.5, 0.244], ["Mn", "1a", 0, 0, 0], ["Co", "1c", 0.5, 0.5, 0.5], ["Ir", "1b", 0.5, 0.5, 0], ["Ir", "1d", 0, 0, 0.5], ["Al", "2g", 0, 0.5, 0.7509]]}}, "values": {"formation_energy_eV_per_atom": -0.832, "energy_above_hull_meV_per_atom": 0, "cohesive_energy_eV_per_atom": 5.68, "band_gap_eV": 0.0, "states_at_fermi_level_per_eV_per_atom": 0.36, "unenhanced_sommerfeld_coefficient_mJ_per_K2_per_mol_of_atoms": 0.85, "density_g_per_cm3": 9.67, "volume_Å3_per_atom": 13.91, "magnetic_order": "ferrimagnetic", "kind_of_order_is_decided_in_this_method": true, "net_moment_μB_per_formula_unit": 1.72, "formation_energy_with_spin_orbit_eV_per_atom": -0.826, "band_gap_with_spin_orbit_eV": 0.0, "states_at_fermi_level_with_spin_orbit_per_eV_per_atom": 0.37, "dimensions_of_bonding": 3, "is_polar": false, "nearest_neighbours_Å": {"Co–Al": 2.59, "Ir–Al": 2.59, "Ti–Co": 2.6, "Ti–Ir": 2.6, "Ti–Mn": 2.65}, "neighbours": {"Ti": "2 Co at 2.60 Å, 4 Ir (2 at 2.60 and 2 at 2.65 Å), 2 Mn at 2.65 Å and 5 Al (1 at 2.97 and 4 at 3.01 Å)", "Mn": "4 Ti at 2.65 Å, 4 Al at 2.65 Å and 6 Ir (4 at 3.01 and 2 at 3.07 Å)", "Co": "4 Al at 2.59 Å, 4 Ti at 2.60 Å and 6 Ir (4 at 3.01 and 2 at 3.07 Å)", "Ir1": "4 Ti at 2.65 Å, 4 Al at 2.65 Å, 4 Mn at 3.01 Å and 2 Co at 3.07 Å", "Ir2": "4 Al at 2.59 Å, 4 Ti at 2.60 Å, 4 Co at 3.01 Å and 2 Mn at 3.07 Å", "Al": "2 Co at 2.59 Å, 4 Ir (2 at 2.59 and 2 at 2.65 Å), 2 Mn at 2.65 Å and 5 Ti (1 at 2.97 and 4 at 3.01 Å)"}, "lowest_mixture_of_other_formulas": [{"formula": "TiCoIrAl", "space_group": "F-43m", "share_of_atoms": 0.5, "formation_energy_eV_per_atom": -0.901, "structure_is_from": "Alexandria"}, {"formula": "TiMnIrAl", "space_group": "I-4m2", "share_of_atoms": 0.5, "formation_energy_eV_per_atom": -0.745, "structure_is_from": "OQMD"}], "energy_above_that_mixture_meV_per_atom": -9}, "notes_on_the_results": {"notes": ["The formation energy is relative to ω-Ti (lower in r²SCAN than its usual form), antiferromagnetic δ-Mn (lower in r²SCAN than its usual form), ferromagnetic fcc Co (lower in r²SCAN than its usual form), fcc Ir and fcc Al."]}, "run_times": {"relaxation_and_ground_state": ["The learned potential PET-OMat, first guess at the structure, which DFT may not use (8 atoms): 9 s on 4 vCPUs (AMD EPYC).", "r²SCAN single point, 16 runs: from 10 s (8 atoms, 294 k-points, light settings) to 40 s (8 atoms, 768 k-points, spin-polarised) on 4 vCPUs (AMD EPYC), summing to 6.1 min.", "r²SCAN single point, 11 runs (spin-polarised, light settings): from 12 s (16 atoms, 128 k-points) to 53 s (32 atoms, 72 k-points) on 16 vCPUs (AMD EPYC), summing to 4.2 min.", "r²SCAN relaxation, 8 runs (spin-polarised): from 17 s (8 atoms, 392 k-points, 5 steps) to 69 s (16 atoms, 200 k-points, 7 steps) on 16 vCPUs (AMD EPYC), summing to 4.9 min.", "r²SCAN relaxation (8 atoms, 392 k-points, 5 steps): 19 s on 4 vCPUs (AMD EPYC).", "r²SCAN single point with band energies (8 atoms, 768 k-points, bands at 193 k-points, spin-polarised): 37 s on 16 vCPUs (AMD EPYC).", "r²SCAN single point with density of states (8 atoms, 245 k-points, 1,960-point k-mesh for the density of states, spin-polarised): 13 s on 16 vCPUs (AMD EPYC).", "r²SCAN+SOC single point with density of states (8 atoms, 245 k-points, 1,960-point k-mesh for the density of states): 50 s on 16 vCPUs (AMD EPYC).", "Together these used 3.3 vCPU-hours."]}}